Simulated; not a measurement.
{"formula": "Mo2N", "space_group": "I4_1/amd", "property": "dilute substitutional solute", "of": {"solute": "W"}, "method": {"name": "r²SCAN supercell, relaxed in a fixed cell and corrected for its strain", "program": "dft", "known_error": "In pure non-magnetic metals, plain r²SCAN missed 22 measured heats of solution by 0.13 eV on average and up to 0.5, 32 changes of volume by 0.6 Å³ and up to 3.8, with transition metals' the worst, and 18 bindings with a vacancy by 0.07 eV and up to 0.2, and all three heats at saturation were 0.3 to 0.7 eV too high; no compound was checked."}, "notes": ["One atom of W took the place of one of Mo or N in a supercell of 72 atoms that repeats every 9.9 Å, and the atoms were relaxed in the fixed cell. Each of two unlike sites was calculated.", "No site between the atoms was calculated. Each relaxation kept its starting symmetry, so a lower form with less would have been missed. Zero-point motion and the entropy of vibrations are left out.", "The remaining notes are on the crystal's structure and ground state.", "A real form can lie above another if it is made at high pressure or temperature. DFT can also misrank two forms, as r²SCAN puts rutile above anatase, and hcp Co above bcc."], "caution": "The crystal's structure or ground state is in some doubt; see the notes after the results.", "values": {"replaces": "Mo", "heat_of_solution_from_its_element_eV": 0.23, "chemical_potential_of_the_replaced_atom_for_that_heat_from_its_element_eV": 0.0, "heat_of_solution_at_saturation_eV": 0.24, "change_of_volume_Å3_per_solute_atom": 0.3}, "structure": {"origin_choice": 2, "cell": {"a": 4.256, "c": 7.922}, "sites": [["Mo", "8e", 0, 0.25, 0.1386], ["N", "4a", 0, 0.75, 0.125]], "relaxed_in": "r²SCAN", "starting_structure": "a measured one from the Crystallography Open Database"}, "ground_state": {"method": "r²SCAN", "program": "dft", "energy_above_hull_meV_per_atom": 44, "magnetic_order": "none"}, "notes_on_the_results": {"notes": ["Its heat of solution on Mo is 0.23 eV, counted from bcc W (space group Im-3m). That is for the growth of the host that favours the solute most, with a chemical potential, counted from the element at 0 K, of 0.00 eV for Mo, in equilibrium with solid Mo₅N₆ (structure by analogy). It would be 7.21 eV on N, in the growth that favours each. At saturation the heat on Mo is 0.24 eV, with chemical potentials, counted from the elements at 0 K, of −0.01 eV for W and 0.00 eV for Mo, in equilibrium with solid Mo₅N₆ (structure by analogy) and solid WMo₃ from OQMD. The higher that is, the less dissolves. The host lies 44 meV per atom above its competing phases, which set the chemical potentials. Its own atoms' are on average that much higher, and one element's may be several times that, which would shift the heats.", "Relaxing moves the nearest atoms: 3 N by 0.01 Å inwards on average. By the cell's stress and the host's bulk modulus, each atom of W would swell the crystal by 0.3 Å³, or 3% of a mean atom's volume. The W has next to no moment.", "The remaining notes are on the crystal's structure and ground state.", "Another structure of this formula, one built by analogy with a form of Tc₂N, in space group P6_3/mmc, lies 25 meV per atom below the crystal."]}, "run_times": {"this_property": ["Choice of a supercell: 2 s on 16 vCPUs (Intel Xeon).", "r²SCAN single point, 9 runs: from 18 s (6 atoms, 2,160 k-points) to 5.5 min (72 atoms, 180 k-points) on 16 vCPUs (AMD EPYC), summing to 27 min.", "r²SCAN relaxation in a fixed cell, 4 runs (72 atoms, 3×3×3 k-mesh): from 2.6 min (7 steps) to 5.5 min (13 steps) on 16 vCPUs (AMD EPYC), summing to 16 min.", "Together these used 11 vCPU-hours.", "Its runs, timed or not, include those on the perfect crystal, but not any shared ones behind its elements' energies and its competing phases."]}}